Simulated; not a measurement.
{"formula": "Y3Re2O10", "space_group": "C2/m", "property": "refractive index and optical absorption", "method": {"name": "r²SCAN by independent particles, moved to HSE06's gap, without excitons, local fields, phonons or spin–orbit coupling", "program": "dft", "known_error": "We have no test on magnets, and in our tests on 54 other crystals with direct gaps over 1.2 eV, it missed the refractive index measured below the gap by 3% on average."}, "notes": ["Spin–orbit coupling, which is left out, may change the gap and this spectrum.", "The onsets share the error of HSE06's gap. We have no test on such magnets, and in our tests on 44 magnetic insulators of 3d metals HSE06 missed the measured gap by 0.7 eV on average.", "The remaining notes are on the crystal's structure and ground state.", "r²SCAN can choose the wrong magnetic order, or give one to a crystal that really has none."], "caution": "Some of these results are doubtful; see the notes after them.", "values": {"refractive_index_at_long_wavelengths": 2.52, "electronic_permittivity": 6.38, "refractive_index_at_589_nm": 2.73, "refractive_index_at_589_nm_by_polarisation": {"at 36° from c": 1.98, "at 17° from b": 2.22, "at 56° from c": 3.95}, "birefringence_at_long_wavelengths": 0.445, "birefringence_at_589_nm": 1.963, "abbe_number": null, "onset_of_direct_absorption_at_1_per_μm_eV": 1.47, "onset_above_band_gap_eV": 0.2, "onset_of_direct_absorption_at_10_per_μm_eV": 1.47, "direct_absorption_at_589_nm_per_μm": 14, "efficiency_of_an_ideal_solar_cell_0.5_μm_thick_by_direct_absorption_percent": 20.4}, "structure": {"cell": {"a": 7.587, "b": 7.467, "c": 6.944, "beta": 114.02}, "sites": [["Y", "2a", 0, 0, 0], ["Y", "4h", 0, 0.2552, 0.5], ["Re", "4i", 0.3671, 0, 0.8226], ["O", "4i", 0.0895, 0, 0.7141], ["O", "4i", 0.3372, 0, 0.5259], ["O", "4i", 0.3411, 0, 0.0909], ["O", "8j", 0.131, 0.2534, 0.2182]], "relaxed_in": "r²SCAN", "starting_structure": "a guess, made by putting other elements into another crystal's structure, and relaxing or resizing it with learned potentials"}, "ground_state": {"method": "r²SCAN", "program": "dft", "energy_above_hull_meV_per_atom": 48, "magnetic_order": "antiferromagnetic"}, "notes_on_the_results": {"notes": ["Every transition is moved up by 0.80 eV, which makes the least direct gap 1.47 eV, as in HSE06. The band gap in HSE06 is 1.27 eV, and without phonons nothing is absorbed between the two.", "The transition across r²SCAN's least direct gap is forbidden or nearly so: its Kane energy 2|p|²/m is under 0.01 eV. The first transition at that point whose mean Kane energy is 1 eV or more lies 2.72 eV higher. But absorption is strong just above that gap, so the transition across the least direct gap doesn't describe the edge.", "Up to 8 eV, the mean ε₂, smoothed by 0.1 eV, has peaks of 2.2 at 1.5 eV, 4.0 at 2.1 eV, 0.38 at 3.0 eV and 9.7 at 4.5 eV.", "Light of 589 nm lies above the direct gap, so the index there is the real part of a complex one, which we haven't tested and which can change fast with the wavelength. The mean index doesn't rise from 656 nm to 486, where it is 3.08 and 2.06, so it has no Abbe number.", "The mean indices, the absorption, its onsets and the efficiency are from n and k averaged over the three principal polarisations, whose permittivities are the eigenvalues of the complex tensor. The electronic permittivity is the mean of those eigenvalues in the static limit, and so needn't be the mean index squared. At 589 nm the three polarisations have indices of 2.09, 2.15 and 3.94, and coefficients 4πk/λ of 2.5, 5.6 and 34 per μm. The principal polarisations aren't all linear here, so their indices differ from those of linear ones, which give the birefringence. Where the polarisations differ much, a real film or powder can be far from their mean, depending on its grains' size and orientation.", "Sunlight (AM1.5G) offers 36.8 mA/cm² above the band gap of 1.27 eV, of which a film 500 nm thick on a mirror, with no reflection at its front, absorbs 23.1 by direct transitions. With only the radiative loss of a perfect absorber with that gap, a film's efficiency would be 20.4%. That is as uncertain as the absorption near the edge.", "The shift exceeds the gap that it corrects, so the strength of the absorption near the edge is uncertain. Where that absorption is strong, the index is uncertain too, even at long wavelengths. In a magnet one shift for all transitions is crude, and those within an ion's own shell, which colour many such crystals, are missing. If p, d or f levels of Re form a band edge, spin–orbit coupling mixes them, which can brighten a weak or forbidden transition, though not one that parity forbids.", "HSE06 can hold up moments and open a false gap in a compound of a 4d or 5d metal that is really a metal, as many ruthenates and molybdates are.", "The remaining notes are on the crystal's structure and ground state.", "In r²SCAN, a gap as narrow as this crystal's is often half the real one, or less."]}, "run_times": {"this_property": ["HSE06 single point with band energies (30 atoms, 24 k-points, bands at 7 k-points, spin-polarised): 1.8 min on 16 vCPUs (Intel Xeon).", "r²SCAN single point with independent-particle optics (30 atoms, 150 k-points, 255 bands, k·p interpolation between the k-points, spin-polarised): 4.9 min on 16 vCPUs (Intel Xeon).", "r²SCAN single point with independent-particle optics (30 atoms, 150 k-points, 1 k-point for the optics, 88 empty bands, spin-polarised): 3.2 min on 16 vCPUs (Intel Xeon).", "Together these used 2.6 vCPU-hours."]}}